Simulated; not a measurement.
{"formula": "Ag2Si2O5", "space_group": "Pbcn", "property": "relaxed structure and formation energy", "method": {"name": "r²SCAN", "program": "dft", "known_error": "On oxides and halides in our tests, it missed measured formation enthalpies by 0.07 eV per atom and volumes by 1% on average. Its competing phases and elements may have used any of our builds. Put on one zero, their energies agreed within 0.13 meV per atom in nine of ten, but about one magnetic run in fifty ended in another state."}, "notes": ["The hull is built from a list of measured and predicted phases of these elements, in the same method. Most of those were relaxed by a learned potential and then loosely by DFT, which in a few left the potential's cell as it was.", "In our tests the cohesive energies of 22 transition metals missed by 0.4 eV per atom on average, and a compound carries its elements' errors in proportion.", "A label such as O1 counts that element's sites, in the structure's order.", "A crystal with this formula and space group has been made, but this one began from another, predicted structure, and needn't have the same arrangement of atoms.", "The formation energy is relative to fcc Ag, diamond Si and O₂ molecules.", "Our list of phases has no other structure of this formula, so none was compared.", "The relaxed crystal is itself among the listed phases, one from the Materials Project.", "r²SCAN puts Cu's and Ag's filled d levels too high, so such a compound's gap is typically 0.8 to 1.5 eV too narrow, and can close."], "values": {"formation_energy_eV_per_atom": -2.028, "energy_above_hull_meV_per_atom": 40, "cohesive_energy_eV_per_atom": 5.28, "band_gap_eV": 1.67, "gap_is_direct": false, "least_direct_gap_eV": 1.98, "density_g_per_cm3": 4.62, "volume_Å3_per_atom": 14.04, "magnetic_order": "none", "dimensions_of_bonding": 3, "is_polar": false, "nearest_neighbours_Å": {"Si–O": 1.6, "Ag–O": 2.28}, "neighbours": {"Ag": "5 O at 2.28 to 2.77 Å and 3 Ag at 2.98 Å", "Si": "4 O (1 at 1.60, 1 at 1.61 and 2 at 1.64 Å) [SiO₄ tetrahedron]", "O1": "2 Si at 1.61 Å (158° apart)", "O2": "1 Si at 1.60 Å and 4 Ag (3 at 2.28 to 2.47 and 1 at 2.77 Å)", "O3": "2 Si at 1.64 Å (137° apart) and 1 Ag at 2.76 Å"}, "shortest_distances_of_other_pairs_Å": {"Si–Si": 3.05, "Ag–Si": 3.25}, "lowest_mixture_of_other_formulas": [{"formula": "SiO2", "space_group": "P3_221", "share_of_atoms": 0.5, "formation_energy_eV_per_atom": -3.021, "structure_is_from": "the Materials Project"}, {"formula": "Ag4SiO4", "space_group": "P4_2/n", "share_of_atoms": 0.5, "formation_energy_eV_per_atom": -1.114, "structure_is_from": "the Materials Project"}], "energy_above_that_mixture_meV_per_atom": 40}, "structure": {"cell": {"a": 6.343, "b": 4.921, "c": 16.193}, "sites": [["Ag", "8d", 0.1172, 0.2708, 0.0385], ["Si", "8d", 0.1078, 0.265, 0.8381], ["O", "4c", 0, 0.7966, 0.25], ["O", "8d", 0.0445, 0.1962, 0.5859], ["O", "8d", 0.1749, 0.4142, 0.3432]], "relaxed_in": "r²SCAN", "before_relaxation": {"source": "a calculated one from the Materials Project", "space_group": "Pbcn", "cell": {"a": 6.672, "b": 5.028, "c": 15.874}, "sites": [["Ag", "8d", 0.1182, 0.2335, 0.0541], ["Si", "8d", 0.11, 0.2953, 0.8398], ["O", "4c", 0, 0.7565, 0.25], ["O", "8d", 0.0367, 0.2409, 0.581], ["O", "8d", 0.1874, 0.3922, 0.3437]]}}, "notes_on_the_results": {"notes": ["DFT reaches this structure both by itself and after a learned potential has taken the relaxation's first steps. No distortion of lower symmetry was looked for, except any that an order of spins or orbitals brings, so the crystal may be unstable against one.", "Through its 5 O, Ag shares edges with 4 Ag and 1 Si, and corners with 4 Ag (Ag–O–Ag 97 to 140°) and 4 Si. Through its 4 O, Si shares an edge with 1 Ag, and corners with 4 Ag and 3 Si (Si–O–Si 137 to 158°).", "No moments survive from a start with parallel spins.", "The band gap is indirect, from a point near k = (0, 0.47, 0) to Γ. The least direct gap lies at Γ. Here k is in the reciprocal axes of the conventional cell."]}, "run_times": {"relaxation_and_ground_state": ["The learned potential PET-MAD, first guess at the structure, which DFT may not use (36 atoms): 19 s on 4 vCPUs (AMD EPYC).", "r²SCAN single point (36 atoms, 18 k-points, spin-polarised): 64 s on 4 vCPUs (Intel Xeon).", "r²SCAN single point, 2 runs (36 atoms): 12 s (24 k-points, spin-polarised) and 16 s (80 k-points) on 16 vCPUs (AMD EPYC).", "r²SCAN relaxation, 2 runs (36 atoms): 11 s (18 k-points, 7 steps) and 33 s (12 k-points, 9 steps) on 16 vCPUs.", "r²SCAN single point with band energies, 3 runs (36 atoms, 24 k-points): from 13 s (bands at 15 k-points) to 19 s (bands at 7 k-points) on 16 vCPUs (Intel Xeon), summing to 48 s.", "Together these used 38 vCPU-minutes."]}}